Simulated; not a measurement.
{"formula": "Pb4Te2SeS", "space_group": "P2/m", "property": "spin–orbit splittings at the band edges", "method": {"name": "r²SCAN with spin–orbit coupling", "program": "dft", "known_error": "In our tests on 11 semiconductors with no atom heavier than tellurium, r²SCAN's split-off energies were typically 5% under the measured ones (in Carrier and Wei, arXiv:cond-mat/0403409), while its gaps are usually too narrow, and its spin splittings have had only one test against measurement (Sakano et al., arXiv:1205.3005)."}, "notes": ["The bands, and so the gap, were made self-consistent with spin–orbit coupling, with no atom moved.", "The crystal has an inversion, which with time reversal keeps every level twofold, so no band's spins are split.", "Coordinates of k are in the reciprocal axes of the conventional cell.", "The remaining notes are on the crystal's structure and ground state.", "The ground state's two gaps alone don't show whether spin–orbit coupling has inverted the bands.", "Without spin–orbit coupling, the gap in r²SCAN+rVV10 of a compound of Pb, Bi or Po can be far wider than the real one, as it is in PbTe and Bi₂Te₃.", "With spin–orbit coupling a gap in r²SCAN+rVV10 is usually too narrow, unless the bands are inverted, so it needn't be nearer the real one than the gap without."], "caution": "Some of these results are doubtful; see the notes after them.", "values": {"r²SCAN_gap_without_the_coupling_eV": 0.79, "r²SCAN_gap_with_the_coupling_eV": 0.09, "valence_top_at": "Γ", "conduction_bottom_at": "zone-boundary point k = (0.5, 0.5, −0.5)", "valence_spin_splitting_meV": 0, "valence_spin_splitting_coefficient_α_eV_Å": 0, "conduction_spin_splitting_meV": 0, "conduction_spin_splitting_coefficient_α_eV_Å": 0}, "structure": {"cell": {"a": 7.675, "b": 4.432, "c": 7.66, "beta": 109.51}, "sites": [["Pb", "2m", 0.2481, 0, 0.73], ["Pb", "2n", 0.2618, 0.5, 0.2723], ["Te", "1a", 0, 0, 0], ["Te", "1e", 0.5, 0.5, 0], ["Se", "1f", 0, 0.5, 0.5], ["S", "1g", 0.5, 0, 0.5]], "relaxed_in": "r²SCAN+rVV10", "starting_structure": "a calculated one from the Alexandria database"}, "ground_state": {"method": "r²SCAN+rVV10", "program": "dft", "energy_above_hull_meV_per_atom": 17, "magnetic_order": "none"}, "notes_on_the_results": {"notes": ["In so narrow a gap the coupling may have inverted the bands, which this calculation doesn't check.", "Without the coupling, neither edge is a threefold level that lies clear of the other bands, so no split-off energy is given."]}, "run_times": {"this_property": ["r²SCAN single point, 2 runs (8 atoms): 16 s (36 k-points) and 19 s (144 k-points) on 4 vCPUs (Intel Xeon).", "r²SCAN single point with band energies (8 atoms, 96 k-points, bands at 134 k-points): 11 s on 16 vCPUs (Intel Xeon).", "r²SCAN single point with band energies (8 atoms, 96 k-points, bands at 10 k-points): 18 s on 4 vCPUs (Intel Xeon).", "r²SCAN+SOC single point with band energies (8 atoms, 54 k-points, with a search for the band edges over many further k-points): 17 s on 16 vCPUs (Intel Xeon).", "Together these used 11 vCPU-minutes."]}}